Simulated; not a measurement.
{"material": "amorphous Ba₀.₆Hf₀.₄O₁.₄ on GaN", "family": "amorphous insulators on GaN and silicon carbide", "design": {"channel": "GaN", "host": "Ba", "guest": "Hf", "share": 0.4, "nitrogen": 0}, "what": "one periodic stack of amorphous Ba₀.₆Hf₀.₄O₁.₄ and GaN(0001), with two interfaces", "formula": "Ba24Ga120Hf16H18N120O65", "method": "Quenched from the melt with the learned potential PET-MAD, and partly relaxed in r²SCAN with the channel's inner planes held. The barriers use this stack's line-up, HSE06 edges for the channel, and dielectric-dependent PBE0 edges for the vibrating glass. The channel is two mirrored halves, whose backs are capped with hydrogen and face each other across a gap.", "check_against_measurements": {"summary": "Barriers for holes were compared with 18 photoemission values from three groups, mostly of simple oxides on GaN. A change of insulator within one group's values was 0.63 eV off, against 1.03 eV for predicting no change, but among the metal oxides alone it was hardly better than predicting no change. Barriers for electrons failed the same check (1.6 eV off, no better than no change), and oxynitrides, the interface's own dipole and the other properties are unchecked.", "properties": {"barrier for holes": {"bar": "missed, with an error in a change of 0.63 eV, where 0.5 was allowed and predicting no change gives 1.03", "least_change_taken_as_resolved": "0.65 eV"}}, "failed": {"barrier for electrons": "an error in a change of 1.63 eV, against a bar of 0.50 and 1.60 for predicting no change"}}, "known_limit": "Against 12 measured cases on GaN and SiC, ten of this method's conduction edges were within about 0.8 eV, as often high as low. MgO's was about 3 eV too low, and that of an oxide of Al and Ti 1.5 eV too high. So a change in the barrier for electrons between insulators was no better than predicting none.", "caveats": ["By our own rule, a cell is partly crystallised if its cations' strongest Bragg peak is over half a perfect crystal's. Glassy ones have 0.15 to 0.4 of it, and some lie between.", "The hybrid's gaps of these glasses can miss those of real films by about 2 eV either way. Silica's is 9.9 eV against a measured 8.9 (Afanas'ev and Stesmans, 2000), and MgO's barriers on GaN are 2.3 eV for holes and 0.1 for electrons, against a measured 1.2 and 2.8 (Supardan and colleagues, 2019)."], "quench_ps": 13.8, "partly_crystallised": false, "strongest_bragg_peak_of_the_cations": 0.26, "barriers_ev": {"electrons": 1.631, "holes": 0.45}, "r2scan_gap_at_one_k_point_ev": 1.994, "largest_force_left_ev_angstrom": 0.135, "structure_from_learned_potential": {"lattice_angstrom": [[9.567, 5.524, 0.0], [-9.567, 5.524, 0.0], [0.0, 0.0, 49.585]], "sites_fractional": [["Ga", 0.0, 0.4981, 0.5681], ["Ga", 0.1659, 0.8308, 0.5642], ["Ga", 0.0054, 0.0056, 0.5666], ["Ga", 0.1731, 0.3344, 0.5673], ["Ga", 0.3311, 0.6667, 0.5658], ["Ga", 0.354, 0.1746, 0.5645], ["Ga", 0.5047, 0.5086, 0.5657], ["Ga", 0.6697, 0.8422, 0.5683], ["Ga", 0.4979, 0.9991, 0.5574], ["Ga", 0.6434, 0.3126, 0.5661], ["Ga", 0.8276, 0.6653, 0.5656], ["Ga", 0.8297, 0.1734, 0.569], ["N", 0.1641, 0.6645, 0.5525], ["N", 0.3301, 0.9982, 0.5515], ["N", 0.1779, 0.1686, 0.5541], ["N", 0.3347, 0.5031, 0.553], ["N", 0.4979, 0.8316, 0.5524], ["N", 0.5033, 0.3457, 0.5505], ["N", 0.6687, 0.6763, 0.553], ["N", 0.8388, 0.0095, 0.5546], ["N", 0.665, 0.1643, 0.5511], ["N", 0.8233, 0.4899, 0.5561], ["N", 0.9983, 0.8325, 0.5532], ["N", 0.0031, 0.3333, 0.5546], ["Ga", 0.1662, 0.6655, 0.5134], ["Ga", 0.331, 0.9997, 0.5119], ["Ga", 0.1679, 0.1673, 0.5141], ["Ga", 0.3332, 0.4996, 0.5138], ["Ga", 0.5, 0.8306, 0.5127], ["Ga", 0.5008, 0.3356, 0.5123], ["Ga", 0.6668, 0.668, 0.5137], ["Ga", 0.834, 0.0017, 0.5147], ["Ga", 0.6693, 0.1687, 0.5121], ["Ga", 0.8322, 0.4985, 0.5147], ["Ga", 0.9992, 0.8335, 0.5136], ["Ga", 0.0006, 0.3332, 0.5147], ["N", 0.0, 0.5, 0.5006], ["N", 0.1667, 0.8333, 0.5006], ["N", 0.0, 0.0, 0.5006], ["N", 0.1667, 0.3333, 0.5006], ["N", 0.3333, 0.6667, 0.5006], ["N", 0.3333, 0.1667, 0.5006], ["N", 0.5, 0.5, 0.5006], ["N", 0.6667, 0.8333, 0.5006], ["N", 0.5, 0.0, 0.5006], ["N", 0.6667, 0.3333, 0.5006], ["N", 0.8333, 0.6667, 0.5006], ["N", 0.8333, 0.1667, 0.5006], ["Ga", 0.0, 0.5, 0.4611], ["Ga", 0.1667, 0.8333, 0.4611], ["Ga", 0.0, 0.0, 0.4611], ["Ga", 0.1667, 0.3333, 0.4611], ["Ga", 0.3333, 0.6667, 0.4611], ["Ga", 0.3333, 0.1667, 0.4611], ["Ga", 0.5, 0.5, 0.4611], ["Ga", 0.6667, 0.8333, 0.4611], ["Ga", 0.5, 0.0, 0.4611], ["Ga", 0.6667, 0.3333, 0.4611], ["Ga", 0.8333, 0.6667, 0.4611], ["Ga", 0.8333, 0.1667, 0.4611], ["N", 0.1667, 0.6667, 0.4482], ["N", 0.3333, 1.0, 0.4482], ["N", 0.1667, 0.1667, 0.4482], ["N", 0.3333, 0.5, 0.4482], ["N", 0.5, 0.8333, 0.4482], ["N", 0.5, 0.3333, 0.4482], ["N", 0.6667, 0.6667, 0.4482], ["N", 0.8333, 1.0, 0.4482], ["N", 0.6667, 0.1667, 0.4482], ["N", 0.8333, 0.5, 0.4482], ["N", 0.0, 0.8333, 0.4482], ["N", 1.0, 0.3333, 0.4482], ["Ga", 0.1667, 0.6667, 0.4087], ["Ga", 0.3333, 1.0, 0.4087], ["Ga", 0.1667, 0.1667, 0.4087], ["Ga", 0.3333, 0.5, 0.4087], ["Ga", 0.5, 0.8333, 0.4087], ["Ga", 0.5, 0.3333, 0.4087], ["Ga", 0.6667, 0.6667, 0.4087], ["Ga", 0.8333, 1.0, 0.4087], ["Ga", 0.6667, 0.1667, 0.4087], ["Ga", 0.8333, 0.5, 0.4087], ["Ga", 0.0, 0.8333, 0.4087], ["Ga", 1.0, 0.3333, 0.4087], ["N", 0.0, 0.5, 0.3958], ["N", 0.1667, 0.8333, 0.3958], ["N", 0.0, 0.0, 0.3958], ["N", 0.1667, 0.3333, 0.3958], ["N", 0.3333, 0.6667, 0.3958], ["N", 0.3333, 0.1667, 0.3958], ["N", 0.5, 0.5, 0.3958], ["N", 0.6667, 0.8333, 0.3958], ["N", 0.5, 0.0, 0.3958], ["N", 0.6667, 0.3333, 0.3958], ["N", 0.8333, 0.6667, 0.3958], ["N", 0.8333, 0.1667, 0.3958], ["Ga", 0.0, 0.5, 0.3563], ["Ga", 0.1667, 0.8333, 0.3563], ["Ga", 0.0, 0.0, 0.3563], ["Ga", 0.1667, 0.3333, 0.3563], ["Ga", 0.3333, 0.6667, 0.3563], ["Ga", 0.3333, 0.1667, 0.3563], ["Ga", 0.5, 0.5, 0.3563], ["Ga", 0.6667, 0.8333, 0.3563], ["Ga", 0.5, 0.0, 0.3563], ["Ga", 0.6667, 0.3333, 0.3563], ["Ga", 0.8333, 0.6667, 0.3563], ["Ga", 0.8333, 0.1667, 0.3563], ["N", 0.1667, 0.6667, 0.3434], ["N", 0.3333, 1.0, 0.3434], ["N", 0.1667, 0.1667, 0.3434], ["N", 0.3333, 0.5, 0.3434], ["N", 0.5, 0.8333, 0.3434], ["N", 0.5, 0.3333, 0.3434], ["N", 0.6667, 0.6667, 0.3434], ["N", 0.8333, 1.0, 0.3434], ["N", 0.6667, 0.1667, 0.3434], ["N", 0.8333, 0.5, 0.3434], ["N", 0.0, 0.8333, 0.3434], ["N", 1.0, 0.3333, 0.3434], ["H", 0.3333, 1.0, 0.3229], ["H", 0.1667, 0.1667, 0.3229], ["H", 0.3333, 0.5, 0.3229], ["H", 0.5, 0.8333, 0.3229], ["H", 0.6667, 0.6667, 0.3229], ["H", 0.6667, 0.1667, 0.3229], ["H", 0.8333, 0.5, 0.3229], ["H", 0.0, 0.8333, 0.3229], ["H", 1.0, 0.3333, 0.3229], ["Ga", 0.0075, 0.5183, 0.0008], ["Ga", 0.1494, 0.815, 0.0021], ["Ga", 0.0002, 0.0023, 0.9949], ["Ga", 0.1697, 0.3376, 0.9976], ["Ga", 0.3481, 0.6667, 0.9995], ["Ga", 0.325, 0.1621, 0.0028], ["Ga", 0.5179, 0.4967, 0.0007], ["Ga", 0.6709, 0.8387, 0.0079], ["Ga", 0.4826, 0.9944, 0.9988], ["Ga", 0.6649, 0.3474, 0.0037], ["Ga", 0.8343, 0.6495, 0.9969], ["Ga", 0.8243, 0.1753, 0.9955], ["N", 0.1833, 0.6675, 0.014], ["N", 0.3166, 0.9901, 0.0138], ["N", 0.157, 0.1664, 0.0124], ["N", 0.3437, 0.4969, 0.0119], ["N", 0.5037, 0.8388, 0.0137], ["N", 0.4922, 0.3262, 0.0159], ["N", 0.6741, 0.6728, 0.0128], ["N", 0.8365, 0.0107, 0.0103], ["N", 0.6553, 0.1683, 0.0114], ["N", 0.8379, 0.4979, 0.0157], ["N", 0.9892, 0.8328, 0.0114], ["N", 1.0, 0.3406, 0.0096], ["Ga", 0.1691, 0.6667, 0.053], ["Ga", 0.3315, 0.9988, 0.0527], ["Ga", 0.1645, 0.1667, 0.0517], ["Ga", 0.3342, 0.4987, 0.0516], ["Ga", 0.4981, 0.8339, 0.0532], ["Ga", 0.4987, 0.3323, 0.0541], ["Ga", 0.6678, 0.6654, 0.0529], ["Ga", 0.8377, 0.0047, 0.0518], ["Ga", 0.6652, 0.1663, 0.0514], ["Ga", 0.8344, 0.5004, 0.0539], ["Ga", 0.9977, 0.8341, 0.0513], ["Ga", 0.0001, 0.3344, 0.0507], ["N", 0.0, 0.5, 0.0653], ["N", 0.1667, 0.8333, 0.0653], ["N", 0.0, 0.0, 0.0653], ["N", 0.1667, 0.3333, 0.0653], ["N", 0.3333, 0.6667, 0.0653], ["N", 0.3333, 0.1667, 0.0653], ["N", 0.5, 0.5, 0.0653], ["N", 0.6667, 0.8333, 0.0653], ["N", 0.5, 0.0, 0.0653], ["N", 0.6667, 0.3333, 0.0653], ["N", 0.8333, 0.6667, 0.0653], ["N", 0.8333, 0.1667, 0.0653], ["Ga", 0.0, 0.5, 0.1048], ["Ga", 0.1667, 0.8333, 0.1048], ["Ga", 0.0, 0.0, 0.1048], ["Ga", 0.1667, 0.3333, 0.1048], ["Ga", 0.3333, 0.6667, 0.1048], ["Ga", 0.3333, 0.1667, 0.1048], ["Ga", 0.5, 0.5, 0.1048], ["Ga", 0.6667, 0.8333, 0.1048], ["Ga", 0.5, 0.0, 0.1048], ["Ga", 0.6667, 0.3333, 0.1048], ["Ga", 0.8333, 0.6667, 0.1048], ["Ga", 0.8333, 0.1667, 0.1048], ["N", 0.1667, 0.6667, 0.1177], ["N", 0.3333, 1.0, 0.1177], ["N", 0.1667, 0.1667, 0.1177], ["N", 0.3333, 0.5, 0.1177], ["N", 0.5, 0.8333, 0.1177], ["N", 0.5, 0.3333, 0.1177], ["N", 0.6667, 0.6667, 0.1177], ["N", 0.8333, 1.0, 0.1177], ["N", 0.6667, 0.1667, 0.1177], ["N", 0.8333, 0.5, 0.1177], ["N", 0.0, 0.8333, 0.1177], ["N", 1.0, 0.3333, 0.1177], ["Ga", 0.1667, 0.6667, 0.1571], ["Ga", 0.3333, 1.0, 0.1571], ["Ga", 0.1667, 0.1667, 0.1571], ["Ga", 0.3333, 0.5, 0.1571], ["Ga", 0.5, 0.8333, 0.1571], ["Ga", 0.5, 0.3333, 0.1571], ["Ga", 0.6667, 0.6667, 0.1571], ["Ga", 0.8333, 1.0, 0.1571], ["Ga", 0.6667, 0.1667, 0.1571], ["Ga", 0.8333, 0.5, 0.1571], ["Ga", 0.0, 0.8333, 0.1571], ["Ga", 1.0, 0.3333, 0.1571], ["N", 0.0, 0.5, 0.17], ["N", 0.1667, 0.8333, 0.17], ["N", 0.0, 0.0, 0.17], ["N", 0.1667, 0.3333, 0.17], ["N", 0.3333, 0.6667, 0.17], ["N", 0.3333, 0.1667, 0.17], ["N", 0.5, 0.5, 0.17], ["N", 0.6667, 0.8333, 0.17], ["N", 0.5, 0.0, 0.17], ["N", 0.6667, 0.3333, 0.17], ["N", 0.8333, 0.6667, 0.17], ["N", 0.8333, 0.1667, 0.17], ["Ga", 0.0, 0.5, 0.2095], ["Ga", 0.1667, 0.8333, 0.2095], ["Ga", 0.0, 0.0, 0.2095], ["Ga", 0.1667, 0.3333, 0.2095], ["Ga", 0.3333, 0.6667, 0.2095], ["Ga", 0.3333, 0.1667, 0.2095], ["Ga", 0.5, 0.5, 0.2095], ["Ga", 0.6667, 0.8333, 0.2095], ["Ga", 0.5, 0.0, 0.2095], ["Ga", 0.6667, 0.3333, 0.2095], ["Ga", 0.8333, 0.6667, 0.2095], ["Ga", 0.8333, 0.1667, 0.2095], ["N", 0.1667, 0.6667, 0.2224], ["N", 0.3333, 1.0, 0.2224], ["N", 0.1667, 0.1667, 0.2224], ["N", 0.3333, 0.5, 0.2224], ["N", 0.5, 0.8333, 0.2224], ["N", 0.5, 0.3333, 0.2224], ["N", 0.6667, 0.6667, 0.2224], ["N", 0.8333, 1.0, 0.2224], ["N", 0.6667, 0.1667, 0.2224], ["N", 0.8333, 0.5, 0.2224], ["N", 0.0, 0.8333, 0.2224], ["N", 1.0, 0.3333, 0.2224], ["H", 0.3333, 1.0, 0.243], ["H", 0.1667, 0.1667, 0.243], ["H", 0.3333, 0.5, 0.243], ["H", 0.5, 0.8333, 0.243], ["H", 0.6667, 0.6667, 0.243], ["H", 0.6667, 0.1667, 0.243], ["H", 0.8333, 0.5, 0.243], ["H", 0.0, 0.8333, 0.243], ["H", 1.0, 0.3333, 0.243], ["O", 0.5505, 0.9681, 0.8549], ["Hf", 0.945, 0.7455, 0.6823], ["O", 0.5846, 0.8927, 0.8057], ["O", 0.3419, 0.1939, 0.9671], ["Ba", 0.7677, 0.0485, 0.769], ["O", 0.0307, 0.0047, 0.6036], ["Ba", 0.0569, 0.7764, 0.7499], ["Ba", 0.1867, 0.8039, 0.9316], ["O", 0.4892, 0.6621, 0.9101], ["O", 0.1574, 0.7804, 0.8662], ["O", 0.9136, 0.834, 0.7144], ["Hf", 0.3275, 0.4848, 0.6846], ["O", 0.018, 0.0114, 0.9574], ["O", 0.3386, 0.9646, 0.8061], ["O", 0.786, 0.1747, 0.96], ["O", 0.0188, 0.5248, 0.6045], ["Ba", 0.6781, 0.5737, 0.9068], ["Ba", 0.7065, 0.4379, 0.823], ["Ba", 0.2756, 0.1457, 0.6316], ["Hf", 0.53, 0.0338, 0.8174], ["O", 0.2849, 0.0812, 0.6846], ["O", 0.014, 0.6621, 0.9754], ["O", 0.3766, 0.3763, 0.9219], ["O", 0.2673, 0.6641, 0.7686], ["Ba", 0.5518, 0.208, 0.9426], ["O", 0.8054, 0.3146, 0.6726], ["Ba", 0.7641, 0.9325, 0.8515], ["Ba", 0.0228, 0.477, 0.7031], ["O", 0.2643, 0.5545, 0.8334], ["O", 0.7537, 0.5938, 0.6749], ["Ba", 0.947, 0.3209, 0.9214], ["Hf", 0.7538, 0.3959, 0.7584], ["O", 0.4596, 0.6355, 0.6564], ["Ba", 0.4451, 0.6311, 0.7969], ["Ba", 0.0708, 0.1073, 0.7126], ["O", 0.439, 0.445, 0.7102], ["O", 0.5141, 0.5164, 0.6027], ["O", 0.1905, 0.5567, 0.9148], ["O", 0.6405, 0.1841, 0.789], ["O", 0.0158, 0.977, 0.8707], ["Hf", 0.0068, 0.825, 0.6193], ["Hf", 0.9802, 0.7832, 0.8642], ["O", 0.5244, 0.0421, 0.6843], ["O", 0.1281, 0.0322, 0.7675], ["Ba", 0.1407, 0.6789, 0.8119], ["O", 0.6645, 0.4904, 0.9764], ["O", 0.3027, 0.85, 0.6506], ["Hf", 0.6492, 0.1621, 0.8775], ["Hf", 0.3143, 0.9246, 0.6882], ["O", 0.2134, 0.0455, 0.9169], ["Ba", 0.5541, 0.3227, 0.6895], ["O", 0.1339, 0.3335, 0.6911], ["O", 0.2315, 0.1817, 0.8275], ["O", 0.5222, 0.0339, 0.906], ["Hf", 0.3332, 0.5326, 0.933], ["Hf", 0.1796, 0.6672, 0.6294], ["Hf", 0.0867, 0.0289, 0.8065], ["O", 0.8992, 0.4901, 0.7877], ["Ba", 0.5646, 0.0076, 0.6282], ["O", 0.9901, 0.9, 0.6555], ["Hf", 0.3614, 0.5102, 0.6242], ["O", 0.8615, 0.1463, 0.7218], ["O", 0.6103, 0.4369, 0.7709], ["O", 0.9404, 0.0767, 0.8113], ["O", 0.2014, 0.3366, 0.6041], ["O", 0.1159, 0.7551, 0.6992], ["Hf", 0.7308, 0.1397, 0.6939], ["Hf", 0.2206, 0.205, 0.9387], ["O", 0.8506, 0.5471, 0.7321], ["O", 0.7823, 0.9002, 0.9061], ["O", 0.0079, 0.6739, 0.6458], ["O", 0.3468, 0.9174, 0.7309], ["Ba", 0.6065, 0.9034, 0.938], ["O", 0.7926, 0.2168, 0.6027], ["O", 0.7833, 0.6347, 0.8584], ["O", 0.9562, 0.7711, 0.9066], ["O", 0.3095, 0.6349, 0.7071], ["O", 0.1859, 0.5168, 0.6494], ["O", 0.1835, 0.3534, 0.9602], ["O", 0.4895, 0.1979, 0.5936], ["Ba", 0.0959, 0.2902, 0.8495], ["O", 0.8314, 0.6852, 0.6033], ["O", 0.5674, 0.7958, 0.7482], ["O", 0.1765, 0.8364, 0.602], ["Ba", 0.4076, 0.1381, 0.7624], ["O", 0.0666, 0.1822, 0.9112], ["Hf", 0.9765, 0.9674, 0.9124], ["Ba", 0.7833, 0.4489, 0.6285], ["Ba", 0.3568, 0.7236, 0.8732], ["O", 0.3964, 0.6652, 0.9641], ["O", 0.0149, 0.8381, 0.8225], ["Ba", 0.6635, 0.6403, 0.7293], ["O", 0.327, 0.6629, 0.6034], ["O", 0.7657, 0.0398, 0.6644], ["O", 0.8383, 0.1903, 0.8712], ["O", 0.6976, 0.332, 0.9001], ["O", 0.663, 0.2434, 0.7293], ["O", 0.6546, 0.8752, 0.603], ["O", 0.3463, 0.3668, 0.6527], ["Ba", 0.9847, 0.2485, 0.6377], ["Ba", 0.3036, 0.0767, 0.8669], ["O", 0.5632, 0.2033, 0.8449], ["Hf", 0.3827, 0.7604, 0.738], ["Ba", 0.7052, 0.7925, 0.6455], ["O", 0.4278, 0.9557, 0.9641]]}, "structure_after_r2scan": {"lattice_angstrom": [[9.567, 5.524, 0.0], [-9.567, 5.524, 0.0], [0.0, 0.0, 49.585]], "sites_fractional": [["Ga", 0.0016, 0.499, 0.5664], ["Ga", 0.1655, 0.8291, 0.5647], ["Ga", 0.0064, 0.0029, 0.5672], ["Ga", 0.1685, 0.3325, 0.5658], ["Ga", 0.3327, 0.666, 0.5662], ["Ga", 0.3504, 0.1711, 0.5643], ["Ga", 0.5005, 0.5054, 0.5664], ["Ga", 0.6706, 0.8399, 0.5685], ["Ga", 0.4979, 0.0064, 0.5607], ["Ga", 0.6455, 0.3138, 0.5649], ["Ga", 0.8252, 0.6612, 0.5657], ["Ga", 0.8335, 0.1716, 0.5692], ["N", 0.1674, 0.6658, 0.5522], ["N", 0.3277, 0.9962, 0.5513], ["N", 0.1758, 0.1663, 0.5537], ["N", 0.3337, 0.5022, 0.5526], ["N", 0.4993, 0.8366, 0.5539], ["N", 0.5009, 0.3429, 0.5509], ["N", 0.6658, 0.6718, 0.5532], ["N", 0.8401, 0.0067, 0.5547], ["N", 0.6685, 0.1648, 0.5513], ["N", 0.8235, 0.4895, 0.5552], ["N", 0.9969, 0.8292, 0.5535], ["N", 0.0006, 0.3326, 0.5534], ["Ga", 0.167, 0.6662, 0.5134], ["Ga", 0.3316, 0.9992, 0.5122], ["Ga", 0.1675, 0.1665, 0.5141], ["Ga", 0.3334, 0.5, 0.5138], ["Ga", 0.5001, 0.8323, 0.5138], ["Ga", 0.5004, 0.3356, 0.5125], ["Ga", 0.6663, 0.6675, 0.514], ["Ga", 0.8344, 0.0015, 0.515], ["Ga", 0.6689, 0.1675, 0.5125], ["Ga", 0.832, 0.4984, 0.5145], ["Ga", 0.9992, 0.8331, 0.514], ["Ga", 0.9998, 0.3328, 0.5142], ["N", 0.0, 0.5, 0.5006], ["N", 0.1667, 0.8333, 0.5006], ["N", 0.0, 0.0, 0.5006], ["N", 0.1667, 0.3333, 0.5006], ["N", 0.3333, 0.6667, 0.5006], ["N", 0.3333, 0.1667, 0.5006], ["N", 0.5, 0.5, 0.5006], ["N", 0.6667, 0.8333, 0.5006], ["N", 0.5, 0.0, 0.5006], ["N", 0.6667, 0.3333, 0.5006], ["N", 0.8333, 0.6667, 0.5006], ["N", 0.8333, 0.1667, 0.5006], ["Ga", 0.0, 0.5, 0.4611], ["Ga", 0.1667, 0.8333, 0.4611], ["Ga", 0.0, 0.0, 0.4611], ["Ga", 0.1667, 0.3333, 0.4611], ["Ga", 0.3333, 0.6667, 0.4611], ["Ga", 0.3333, 0.1667, 0.4611], ["Ga", 0.5, 0.5, 0.4611], ["Ga", 0.6667, 0.8333, 0.4611], ["Ga", 0.5, 0.0, 0.4611], ["Ga", 0.6667, 0.3333, 0.4611], ["Ga", 0.8333, 0.6667, 0.4611], ["Ga", 0.8333, 0.1667, 0.4611], ["N", 0.1667, 0.6667, 0.4482], ["N", 0.3333, 1.0, 0.4482], ["N", 0.1667, 0.1667, 0.4482], ["N", 0.3333, 0.5, 0.4482], ["N", 0.5, 0.8333, 0.4482], ["N", 0.5, 0.3333, 0.4482], ["N", 0.6667, 0.6667, 0.4482], ["N", 0.8333, 1.0, 0.4482], ["N", 0.6667, 0.1667, 0.4482], ["N", 0.8333, 0.5, 0.4482], ["N", 0.0, 0.8333, 0.4482], ["N", 1.0, 0.3333, 0.4482], ["Ga", 0.1667, 0.6667, 0.4087], ["Ga", 0.3333, 1.0, 0.4087], ["Ga", 0.1667, 0.1667, 0.4087], ["Ga", 0.3333, 0.5, 0.4087], ["Ga", 0.5, 0.8333, 0.4087], ["Ga", 0.5, 0.3333, 0.4087], ["Ga", 0.6667, 0.6667, 0.4087], ["Ga", 0.8333, 1.0, 0.4087], ["Ga", 0.6667, 0.1667, 0.4087], ["Ga", 0.8333, 0.5, 0.4087], ["Ga", 0.0, 0.8333, 0.4087], ["Ga", 1.0, 0.3333, 0.4087], ["N", 0.0, 0.5, 0.3958], ["N", 0.1667, 0.8333, 0.3958], ["N", 0.0, 0.0, 0.3958], ["N", 0.1667, 0.3333, 0.3958], ["N", 0.3333, 0.6667, 0.3958], ["N", 0.3333, 0.1667, 0.3958], ["N", 0.5, 0.5, 0.3958], ["N", 0.6667, 0.8333, 0.3958], ["N", 0.5, 0.0, 0.3958], ["N", 0.6667, 0.3333, 0.3958], ["N", 0.8333, 0.6667, 0.3958], ["N", 0.8333, 0.1667, 0.3958], ["Ga", 0.0, 0.5, 0.3563], ["Ga", 0.1667, 0.8333, 0.3563], ["Ga", 0.0, 0.0, 0.3563], ["Ga", 0.1667, 0.3333, 0.3563], ["Ga", 0.3333, 0.6667, 0.3563], ["Ga", 0.3333, 0.1667, 0.3563], ["Ga", 0.5, 0.5, 0.3563], ["Ga", 0.6667, 0.8333, 0.3563], ["Ga", 0.5, 0.0, 0.3563], ["Ga", 0.6667, 0.3333, 0.3563], ["Ga", 0.8333, 0.6667, 0.3563], ["Ga", 0.8333, 0.1667, 0.3563], ["N", 0.1667, 0.6667, 0.3434], ["N", 0.3333, 1.0, 0.3434], ["N", 0.1667, 0.1667, 0.3434], ["N", 0.3333, 0.5, 0.3434], ["N", 0.5, 0.8333, 0.3434], ["N", 0.5, 0.3333, 0.3434], ["N", 0.6667, 0.6667, 0.3434], ["N", 0.8333, 1.0, 0.3434], ["N", 0.6667, 0.1667, 0.3434], ["N", 0.8333, 0.5, 0.3434], ["N", 0.0, 0.8333, 0.3434], ["N", 1.0, 0.3333, 0.3434], ["H", 0.3333, 1.0, 0.3229], ["H", 0.1667, 0.1667, 0.3229], ["H", 0.3333, 0.5, 0.3229], ["H", 0.5, 0.8333, 0.3229], ["H", 0.6667, 0.6667, 0.3229], ["H", 0.6667, 0.1667, 0.3229], ["H", 0.8333, 0.5, 0.3229], ["H", 0.0, 0.8333, 0.3229], ["H", 1.0, 0.3333, 0.3229], ["Ga", 0.0091, 0.518, 0.0004], ["Ga", 0.1506, 0.814, 0.0013], ["Ga", 0.0028, 0.0008, 0.9951], ["Ga", 0.1706, 0.3357, 0.9976], ["Ga", 0.3472, 0.6656, 0.9996], ["Ga", 0.3272, 0.162, 0.0024], ["Ga", 0.5181, 0.4965, 0.0005], ["Ga", 0.6717, 0.8378, 0.0081], ["Ga", 0.4849, 0.9943, 0.9988], ["Ga", 0.6661, 0.347, 0.0031], ["Ga", 0.8342, 0.649, 0.997], ["Ga", 0.8258, 0.1744, 0.9954], ["N", 0.1835, 0.667, 0.0143], ["N", 0.318, 0.9895, 0.0135], ["N", 0.1593, 0.1657, 0.0124], ["N", 0.344, 0.4963, 0.0119], ["N", 0.5041, 0.8375, 0.0137], ["N", 0.4945, 0.327, 0.0158], ["N", 0.6744, 0.6716, 0.013], ["N", 0.8382, 0.0097, 0.0103], ["N", 0.6572, 0.1685, 0.0113], ["N", 0.8391, 0.4978, 0.0154], ["N", 0.9906, 0.831, 0.0115], ["N", 0.0014, 0.34, 0.0096], ["Ga", 0.169, 0.6668, 0.0529], ["Ga", 0.3312, 0.9985, 0.0523], ["Ga", 0.165, 0.1667, 0.0515], ["Ga", 0.3342, 0.4985, 0.0514], ["Ga", 0.498, 0.8338, 0.053], ["Ga", 0.499, 0.3324, 0.0539], ["Ga", 0.6678, 0.6653, 0.0529], ["Ga", 0.8381, 0.005, 0.0517], ["Ga", 0.6652, 0.1666, 0.0512], ["Ga", 0.8345, 0.5003, 0.0536], ["Ga", 0.998, 0.8337, 0.0512], ["Ga", 0.0004, 0.3347, 0.0505], ["N", 0.0, 0.5, 0.0653], ["N", 0.1667, 0.8333, 0.0653], ["N", 0.0, 0.0, 0.0653], ["N", 0.1667, 0.3333, 0.0653], ["N", 0.3333, 0.6667, 0.0653], ["N", 0.3333, 0.1667, 0.0653], ["N", 0.5, 0.5, 0.0653], ["N", 0.6667, 0.8333, 0.0653], ["N", 0.5, 0.0, 0.0653], ["N", 0.6667, 0.3333, 0.0653], ["N", 0.8333, 0.6667, 0.0653], ["N", 0.8333, 0.1667, 0.0653], ["Ga", 0.0, 0.5, 0.1048], ["Ga", 0.1667, 0.8333, 0.1048], ["Ga", 0.0, 0.0, 0.1048], ["Ga", 0.1667, 0.3333, 0.1048], ["Ga", 0.3333, 0.6667, 0.1048], ["Ga", 0.3333, 0.1667, 0.1048], ["Ga", 0.5, 0.5, 0.1048], ["Ga", 0.6667, 0.8333, 0.1048], ["Ga", 0.5, 0.0, 0.1048], ["Ga", 0.6667, 0.3333, 0.1048], ["Ga", 0.8333, 0.6667, 0.1048], ["Ga", 0.8333, 0.1667, 0.1048], ["N", 0.1667, 0.6667, 0.1177], ["N", 0.3333, 1.0, 0.1177], ["N", 0.1667, 0.1667, 0.1177], ["N", 0.3333, 0.5, 0.1177], ["N", 0.5, 0.8333, 0.1177], ["N", 0.5, 0.3333, 0.1177], ["N", 0.6667, 0.6667, 0.1177], ["N", 0.8333, 1.0, 0.1177], ["N", 0.6667, 0.1667, 0.1177], ["N", 0.8333, 0.5, 0.1177], ["N", 0.0, 0.8333, 0.1177], ["N", 1.0, 0.3333, 0.1177], ["Ga", 0.1667, 0.6667, 0.1571], ["Ga", 0.3333, 1.0, 0.1571], ["Ga", 0.1667, 0.1667, 0.1571], ["Ga", 0.3333, 0.5, 0.1571], ["Ga", 0.5, 0.8333, 0.1571], ["Ga", 0.5, 0.3333, 0.1571], ["Ga", 0.6667, 0.6667, 0.1571], ["Ga", 0.8333, 1.0, 0.1571], ["Ga", 0.6667, 0.1667, 0.1571], ["Ga", 0.8333, 0.5, 0.1571], ["Ga", 0.0, 0.8333, 0.1571], ["Ga", 1.0, 0.3333, 0.1571], ["N", 0.0, 0.5, 0.17], ["N", 0.1667, 0.8333, 0.17], ["N", 0.0, 0.0, 0.17], ["N", 0.1667, 0.3333, 0.17], ["N", 0.3333, 0.6667, 0.17], ["N", 0.3333, 0.1667, 0.17], ["N", 0.5, 0.5, 0.17], ["N", 0.6667, 0.8333, 0.17], ["N", 0.5, 0.0, 0.17], ["N", 0.6667, 0.3333, 0.17], ["N", 0.8333, 0.6667, 0.17], ["N", 0.8333, 0.1667, 0.17], ["Ga", 0.0, 0.5, 0.2095], ["Ga", 0.1667, 0.8333, 0.2095], ["Ga", 0.0, 0.0, 0.2095], ["Ga", 0.1667, 0.3333, 0.2095], ["Ga", 0.3333, 0.6667, 0.2095], ["Ga", 0.3333, 0.1667, 0.2095], ["Ga", 0.5, 0.5, 0.2095], ["Ga", 0.6667, 0.8333, 0.2095], ["Ga", 0.5, 0.0, 0.2095], ["Ga", 0.6667, 0.3333, 0.2095], ["Ga", 0.8333, 0.6667, 0.2095], ["Ga", 0.8333, 0.1667, 0.2095], ["N", 0.1667, 0.6667, 0.2224], ["N", 0.3333, 1.0, 0.2224], ["N", 0.1667, 0.1667, 0.2224], ["N", 0.3333, 0.5, 0.2224], ["N", 0.5, 0.8333, 0.2224], ["N", 0.5, 0.3333, 0.2224], ["N", 0.6667, 0.6667, 0.2224], ["N", 0.8333, 1.0, 0.2224], ["N", 0.6667, 0.1667, 0.2224], ["N", 0.8333, 0.5, 0.2224], ["N", 0.0, 0.8333, 0.2224], ["N", 1.0, 0.3333, 0.2224], ["H", 0.3333, 1.0, 0.243], ["H", 0.1667, 0.1667, 0.243], ["H", 0.3333, 0.5, 0.243], ["H", 0.5, 0.8333, 0.243], ["H", 0.6667, 0.6667, 0.243], ["H", 0.6667, 0.1667, 0.243], ["H", 0.8333, 0.5, 0.243], ["H", 0.0, 0.8333, 0.243], ["H", 1.0, 0.3333, 0.243], ["O", 0.5521, 0.9434, 0.8563], ["Hf", 0.9496, 0.7281, 0.6824], ["O", 0.5813, 0.8529, 0.8079], ["O", 0.3467, 0.1916, 0.9669], ["Ba", 0.7612, 0.9956, 0.7696], ["O", 0.0362, 0.9976, 0.6041], ["Ba", 0.0568, 0.7349, 0.7507], ["Ba", 0.199, 0.7944, 0.931], ["O", 0.4902, 0.6559, 0.9116], ["O", 0.1555, 0.7537, 0.8678], ["O", 0.9154, 0.7982, 0.7166], ["Hf", 0.3205, 0.4376, 0.686], ["O", 0.0238, 0.0062, 0.9578], ["O", 0.344, 0.9324, 0.8075], ["O", 0.7875, 0.1736, 0.96], ["O", 0.0219, 0.534, 0.6021], ["Ba", 0.6824, 0.5763, 0.9098], ["Ba", 0.7007, 0.4215, 0.8257], ["Ba", 0.2915, 0.1062, 0.6343], ["Hf", 0.5352, 0.0023, 0.818], ["O", 0.2922, 0.0516, 0.6872], ["O", 0.0197, 0.6615, 0.9748], ["O", 0.3781, 0.3701, 0.9218], ["O", 0.2578, 0.6219, 0.7697], ["Ba", 0.5522, 0.2011, 0.9409], ["O", 0.8063, 0.2652, 0.6726], ["Ba", 0.7603, 0.9003, 0.8526], ["Ba", 0.0186, 0.4488, 0.7008], ["O", 0.2593, 0.5194, 0.835], ["O", 0.7649, 0.562, 0.6772], ["Ba", 0.9464, 0.3115, 0.9204], ["Hf", 0.7566, 0.3492, 0.7622], ["O", 0.4406, 0.5885, 0.6578], ["Ba", 0.4381, 0.59, 0.7989], ["Ba", 0.0784, 0.0735, 0.7164], ["O", 0.4392, 0.3985, 0.7089], ["O", 0.4942, 0.4989, 0.6032], ["O", 0.191, 0.543, 0.9146], ["O", 0.6458, 0.1431, 0.7883], ["O", 0.0178, 0.9568, 0.8714], ["Hf", 0.9997, 0.8116, 0.6193], ["Hf", 0.9806, 0.7617, 0.8658], ["O", 0.5284, 0.0092, 0.6861], ["O", 0.1287, 0.9955, 0.7682], ["Ba", 0.1365, 0.6436, 0.8139], ["O", 0.6662, 0.4923, 0.9758], ["O", 0.3083, 0.8377, 0.6506], ["Hf", 0.6528, 0.1407, 0.8773], ["Hf", 0.3194, 0.8937, 0.6898], ["O", 0.2202, 0.038, 0.917], ["Ba", 0.5792, 0.2867, 0.6936], ["O", 0.124, 0.295, 0.693], ["O", 0.2325, 0.1498, 0.8275], ["O", 0.5191, 0.0194, 0.906], ["Hf", 0.3324, 0.5235, 0.9338], ["Hf", 0.1798, 0.6583, 0.6289], ["Hf", 0.0854, 0.9964, 0.807], ["O", 0.8901, 0.4551, 0.7925], ["Ba", 0.5786, 0.9871, 0.6301], ["O", 0.984, 0.8834, 0.656], ["Hf", 0.3316, 0.4775, 0.6246], ["O", 0.8518, 0.072, 0.7222], ["O", 0.6066, 0.3863, 0.7711], ["O", 0.9369, 0.0399, 0.8118], ["O", 0.1761, 0.3254, 0.602], ["O", 0.1159, 0.7269, 0.6988], ["Hf", 0.734, 0.0911, 0.6949], ["Hf", 0.2228, 0.1969, 0.9382], ["O", 0.8535, 0.5007, 0.7353], ["O", 0.7844, 0.8708, 0.9088], ["O", 0.0094, 0.6651, 0.6453], ["O", 0.3492, 0.8746, 0.7318], ["Ba", 0.6095, 0.8969, 0.9382], ["O", 0.8045, 0.1984, 0.6043], ["O", 0.7788, 0.6254, 0.8605], ["O", 0.9651, 0.7574, 0.9081], ["O", 0.3037, 0.5877, 0.7084], ["O", 0.1652, 0.4963, 0.6478], ["O", 0.185, 0.3459, 0.9603], ["O", 0.4923, 0.1789, 0.5919], ["Ba", 0.0958, 0.253, 0.8526], ["O", 0.8259, 0.6681, 0.6034], ["O", 0.5559, 0.737, 0.7509], ["O", 0.1767, 0.8357, 0.6024], ["Ba", 0.4076, 0.0981, 0.7635], ["O", 0.0668, 0.168, 0.9108], ["Hf", 0.9829, 0.9529, 0.9132], ["Ba", 0.8049, 0.42, 0.6296], ["Ba", 0.356, 0.6977, 0.8729], ["O", 0.3888, 0.6614, 0.9641], ["O", 0.0158, 0.8084, 0.8239], ["Ba", 0.6659, 0.5947, 0.7307], ["O", 0.3273, 0.6534, 0.6037], ["O", 0.7526, 0.9849, 0.6646], ["O", 0.8377, 0.1588, 0.8727], ["O", 0.7078, 0.3155, 0.8986], ["O", 0.6816, 0.2033, 0.7306], ["O", 0.6656, 0.8575, 0.6041], ["O", 0.2968, 0.3176, 0.6504], ["Ba", 0.9875, 0.1854, 0.6399], ["Ba", 0.3089, 0.0457, 0.866], ["O", 0.5702, 0.1785, 0.8439], ["Hf", 0.3768, 0.7122, 0.7393], ["Ba", 0.6823, 0.7323, 0.6444], ["O", 0.4341, 0.9553, 0.9641]]}, "definitions": "The barrier for holes is the channel's valence edge less the insulator's, and that for electrons is the insulator's conduction edge less the channel's. By our own rule, the glass's valence edge passes over one filled level for every 20 anions, which in oxides usually puts it 0.2 to 0.7 eV under the highest, and with nitrogen can put it further. Its conduction edge passes over up to as many empty levels that are spread over fewer than ten atoms.", "run_times": ["r²SCAN and HSE06 on the channel's crystal (4 atoms): 11 s on 16 vCPUs (Intel Xeon).", "melt, quench and vibrations of the glass with PET-MAD, 6 runs (96 atoms): 1,616 to 1,726 s each on 4 vCPUs (AMD EPYC).", "r²SCAN relaxation of the glass in the DFT code, 6 runs (96 atoms): 256 to 1,363 s each on 16 vCPUs (AMD EPYC, Intel Xeon).", "levels of the glass in the DFT code, once with HSE06 and twice with dielectric-dependent PBE0, 6 runs (96 atoms): 517 to 951 s each on 16 vCPUs (AMD EPYC).", "melt and quench of the insulator on the channel with PET-MAD, 10 runs (273 atoms): 573 to 1,420 s each on 16 vCPUs (AMD EPYC, Intel Xeon).", "r²SCAN relaxation of the stack in the DFT code, 10 runs (363 atoms): 571 to 1,676 s each on 16 vCPUs (AMD EPYC, Intel Xeon)."]}